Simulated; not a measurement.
{"formula": "Zr2Rh2Zn", "space_group": "Immm", "property": "Bader charges", "method": {"name": "r²SCAN, with Bader's analysis of the density", "program": "our DFT code", "known_error": "In our tests on over 100 crystals, our DFT code's and VASP's mean charges of an element differed by 0.01 e in the median, and by about 0.3 e at most, in perchlorates, where our DFT code's match a calculation with all the electrons."}, "notes": ["A Bader charge is not an oxidation state: in a salt it's usually smaller, and in an alloy it also counts how the atoms share the space.", "Our own script averages the atoms' charges, and gives any maximum of the density on a bond between two like atoms of a non-metal or metalloid to those atoms.", "Electrons between the atoms, as in an electride, count as an atom's unless the density has a maximum there."], "structure": {"cell": {"a": 4.219, "b": 5.56, "c": 7.498}, "sites": [["Zr", "4i", 0, 0, 0.2991], ["Rh", "4g", 0, 0.263, 0], ["Zn", "2b", 0, 0.5, 0.5]], "relaxed_in": "r²SCAN", "starting_structure": "a calculated one from the Alexandria database"}, "values": {"mean_charges_e": {"Zr": 1.55, "Rh": -1.53, "Zn": -0.05}, "mean_basin_volumes_Å3": {"Zr": 14.6, "Rh": 21.9, "Zn": 14.9}}, "ground_state": {"method": "r²SCAN", "program": "our DFT code", "energy_above_hull_meV_per_atom": 74, "magnetic_order": "none"}, "run_times": {"this_property": ["Our DFT code, r²SCAN single point with Bader charges (5 atoms, 1,152 k-points): 34 s on 4 vCPUs (Intel Xeon)."]}}